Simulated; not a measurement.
{"formula": "Zr2ZnAl3", "space_group": "R-3m", "property": "relaxed structure and formation energy", "method": {"name": "r²SCAN", "program": "dft", "known_error": "On alloys and other crystals with few anions or none in our tests, it missed measured formation enthalpies by 0.05 eV per atom and volumes by 1.5% on average. Its competing phases and elements may have used one too. Put on one zero, their energies agreed within 0.13 meV per atom in nine of ten, but about one magnetic run in fifty ended in another state."}, "notes": ["A learned potential took the relaxation's first steps, and DFT finished it. No distortion of lower symmetry was looked for, except any that an order of spins or orbitals brings, so the crystal may be unstable against one.", "The hull is built from a list of measured and predicted phases of these elements, in the same method. Most of those were relaxed by a learned potential and then loosely by DFT, which in a few left the potential's cell as it was.", "In our tests the cohesive energies of 22 transition metals missed by 0.4 eV per atom on average, and a compound carries its elements' errors in proportion.", "The states at the Fermi level are averaged over about 0.1 eV.", "The formation energy is relative to ω-Zr (lower in r²SCAN than its usual form), hcp Zn and fcc Al.", "Our list of phases has no other structure of this formula, so none was compared.", "The relaxed crystal is itself among the listed phases, one from the Materials Project."], "structure": {"cell": {"a": 5.307, "c": 12.748}, "sites": [["Zr", "6c", 0, 0, 0.3756], ["Zn", "3a", 0, 0, 0], ["Al", "9d", 0.5, 0, 0.5]], "relaxed_in": "r²SCAN", "before_relaxation": {"source": "a calculated one from the Materials Project", "space_group": "R-3m", "cell": {"a": 5.306, "c": 12.742}, "sites": [["Zr", "6c", 0, 0, 0.3755], ["Zn", "3a", 0, 0, 0], ["Al", "9d", 0.5, 0, 0.5]]}}, "values": {"formation_energy_eV_per_atom": -0.582, "energy_above_hull_meV_per_atom": 0, "cohesive_energy_eV_per_atom": 4.52, "band_gap_eV": 0.0, "states_at_fermi_level_per_eV_per_atom": 0.42, "unenhanced_sommerfeld_coefficient_mJ_per_K2_per_mol_of_atoms": 1.0, "density_g_per_cm3": 5.27, "volume_Å3_per_atom": 17.28, "magnetic_order": "none", "dimensions_of_bonding": 3, "is_polar": false, "nearest_neighbours_Å": {"Zn–Al": 2.62, "Zr–Al": 3.07}, "neighbours": {"Zr": "9 Al (3 at 3.07 and 6 at 3.09 Å), 3 Zn at 3.11 Å and 4 Zr (1 at 3.17 and 3 at 3.25 Å)", "Zn": "6 Al at 2.62 Å and 6 Zr at 3.11 Å [icosahedron]", "Al": "2 Zn at 2.62 Å, 4 Al at 2.65 Å and 6 Zr (2 at 3.07 and 4 at 3.09 Å) [icosahedron]"}, "lowest_mixture_of_other_formulas": [{"formula": "ZrAl2", "space_group": "P6_3/mmc", "share_of_atoms": 0.5, "formation_energy_eV_per_atom": -0.607, "structure_is_from": "the Materials Project"}, {"formula": "ZrZnAl", "space_group": "Imma", "share_of_atoms": 0.5, "formation_energy_eV_per_atom": -0.517, "structure_is_by_analogy": true}], "energy_above_that_mixture_meV_per_atom": -20}, "notes_on_the_results": {"notes": ["No lower state came from starting with parallel or opposed spins. The first, coarse run had moments, which died in the relaxation."]}, "run_times": {"relaxation_and_ground_state": ["r²SCAN single point, 10 runs: from 7 s (6 atoms, 108 k-points, spin-polarised) to 14 s (12 atoms, 200 k-points, spin-polarised, light settings) on 4 vCPUs (AMD EPYC), summing to 1.7 min.", "r²SCAN single point, 2 runs (12 atoms, 200 k-points, spin-polarised, light settings): 8 to 9 s each on 16 vCPUs (AMD EPYC).", "r²SCAN relaxation, 2 runs (6 atoms, 7×7×7 k-mesh, spin-polarised, 5 steps): 10 s each on 16 vCPUs (AMD EPYC).", "r²SCAN single point with band energies (6 atoms, 432 k-points, bands at 247 k-points): 14 s on 4 vCPUs (AMD EPYC).", "Together these used 18 vCPU-minutes."]}}